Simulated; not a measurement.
{"material": "Pt₃Sn(111) on Ga₂O₃(100) (β-gallia structure)", "family": "metal films on oxides and halides", "design": {"metal": "Pt3Sn(111)", "substrate": "Ga2O3(100)"}, "interface": "Pt₃Sn(111) on Ga₂O₃(100) (β-gallia structure)", "metal_structure": "L1₂", "model": "A clean film on a clean face, at 0 K. It is strained to a common cell with at least six of its atoms to a layer, and never to a smaller one or a multiple of that, even where the two lattices match, so it usually meets the face at many different sites. The work of adhesion is the work to part them, or twice the metal's surface energy if that is less. The contact angle follows from it by the Young–Dupré equation.", "method": "r²SCAN+rVV10 with PAW at 450 eV, in the DFT code. The learned potential PET-MAD searched for the face's reconstruction and the film's placing, and DFT relaxed the lowest that it found, with the ceramic's lower half held and the film's outer layers rigid. There is no dipole correction. Each material's crystal and surface energy, and an insulator's band edges, were calculated once beforehand, and aren't among this design's timed runs.", "check_against_measurements": {"summary": "The work of adhesion was compared with published wetting, mostly read at second hand (Harding 1970, Ogino 1973, Li 1992, Gladkikh 2015, and others). Nearly all is of liquid drops, whose works were divided by 0.78, the median ratio of the liquids' measured tensions to the calculated surface energies. On 46 pairs, changes were 0.73 J/m² off, against 0.84 for predicting none, but changes of substrate alone were no better than predicting none, and Fe, Co and Ni on silica came out about 1 J/m² too low. So the least change is supported only for a change of metal. A single contact angle, fitted to all pairs, does better, at 0.60. Pairs that reacted in the laboratory were left out, though some are allowed here, such as Ti on MgO. The angle was not scored, and the height and the barrier are unchecked. Three pairs that were found later, on Y₂O₃ and BaTiO₃, were missed by 0.4 to 0.6 J/m², and leave those figures nearly as they are. Only 16 of the listed crystals were compared, so the rest are unchecked, as are films of Sb, Bi and compounds.", "properties": {"work of adhesion": {"bar": "missed, with an error in a change of 0.73 J/m² where at most 0.45 was allowed, and 73% of signs right where 80% were needed", "least_change_taken_as_resolved": "0.8 J/m²"}}, "failed": {"a work of adhesion's change between two substrates": "an error in a change of 0.68 J/m², against a bar of 0.45 and 0.60 for predicting no change"}}, "warnings": ["The film is perfectly ordered, and none of its elements is let gather at a face. Its contact angle is only formal."], "caution": "Some of these results are doubtful; see the notes after them.", "work_of_adhesion_J_per_m2": 0.75, "work_to_part_J_per_m2": 0.75, "work_to_part_before_sides_relax_J_per_m2": 1.12, "work_to_part_by_PET_MAD_J_per_m2": 0.29, "given_back_as_sides_relax_J_per_m2": {"film": 0.08, "ceramic": 0.3}, "contact_angle_degrees": 124, "metal_surface_energy_J_per_m2": 1.71, "ceramic_surface_energy_mean_of_both_faces_J_per_m2": 0.88, "first_layer_above_highest_ceramic_atom_angstrom": 2.46, "first_layer_to_nearest_ceramic_atom": {"Pt–O": {"least_angstrom": 2.47, "mean_angstrom": 3.03, "film_atoms": 15, "film_atoms_near_the_least": 3, "near_means_within_angstrom": 0.35}, "Pt–Ga": {"least_angstrom": 2.58, "mean_angstrom": 3.23, "film_atoms": 15, "film_atoms_near_the_least": 4, "near_means_within_angstrom": 0.35}, "Sn–O": {"least_angstrom": 2.26, "mean_angstrom": 2.43, "film_atoms": 5, "film_atoms_near_the_least": 4, "near_means_within_angstrom": 0.35}, "Sn–Ga": {"least_angstrom": 3.23, "mean_angstrom": 3.28, "film_atoms": 5, "film_atoms_near_the_least": 5, "near_means_within_angstrom": 0.35}}, "in_the_top_angstrom_of_a_cell_of_the_bare_face": "2 O and 2 Ga", "area_angstrom2": 140.6, "film_principal_strains": [0.068, -0.0547], "angle_as_laid_between_film_shortest_in_plane_bond_and_face_shortest_repeat_degrees": 25.5, "k_mesh": [4, 1, 1], "electron_barrier_with_HSE06_edges_eV": 1.12, "ceramic_HSE06_gap_on_its_mesh_eV": 4.26, "barrier_range_over_the_middle_atoms_eV": 0.63, "barrier_definition": "The bulk's HSE06 conduction edge, lined up on the electrostatic potential at the slab's middle atoms, less the slab's r²SCAN+rVV10 Fermi level. The range is the span of those atoms' line-ups. That span is between single sites of a thin, relaxed slab, and isn't the mean's error. In 173 test designs the innermost atoms alone moved the mean by at most about 0.25 eV.", "bulk_HSE06_and_r2SCAN_edges_seconds_on_16_CPUs": 66, "crystals": ["Ga₂O₃ is indexed in C2/m, with a = 12.210 Å, b = 3.032 Å, c = 5.794 Å, β = 103.8°, as DFT relaxed it.", "Pt₃Sn is indexed in Pm-3m, with a = 4.010 Å, as DFT relaxed it. It started from the Crystallography Open Database's entry 1523555, which PET-MAD relaxed first."], "structure_relaxed_by_PET_MAD": {"cell_angstrom": [[0.0, 5.794, 0.0], [-24.258, 0.0, 0.0], [0.0, 0.0, 30.64]], "elements": ["O", "O", "O", "O", "O", "O", "O", "O", "O", "O", "O", "O", "O", "O", "O", "O", "Ga", "Ga", "Ga", "Ga", "Ga", "Ga", "Ga", "Ga", "Ga", "Ga", "Ga", "Ga", "Ga", "Ga", "Ga", "Ga", "O", "O", "O", "O", "O", "O", "O", "O", "O", "O", "O", "O", "O", "O", "O", "O", "Ga", "Ga", "Ga", "Ga", "Ga", "Ga", "Ga", "Ga", "Ga", "Ga", "Ga", "Ga", "Ga", "Ga", "Ga", "Ga", "O", "O", "O", "O", "O", "O", "O", "O", "O", "O", "O", "O", "O", "O", "O", "O", "O", "O", "O", "O", "O", "O", "O", "O", "O", "O", "O", "O", "O", "O", "O", "O", "Ga", "Ga", "Ga", "Ga", "Ga", "Ga", "Ga", "Ga", "Ga", "Ga", "Ga", "Ga", "Ga", "Ga", "Ga", "Ga", "O", "O", "O", "O", "O", "O", "O", "O", "O", "O", "O", "O", "O", "O", "O", "O", "Ga", "Ga", "Ga", "Ga", "Ga", "Ga", "Ga", "Ga", "Ga", "Ga", "Ga", "Ga", "Ga", "Ga", "Ga", "Ga", "O", "O", "O", "O", "O", "O", "O", "O", "O", "O", "O", "O", "O", "O", "O", "O", "Pt", "Pt", "Pt", "Pt", "Pt", "Pt", "Pt", "Pt", "Pt", "Pt", "Pt", "Pt", "Pt", "Pt", "Pt", "Sn", "Sn", "Sn", "Sn", "Sn", "Pt", "Pt", "Pt", "Pt", "Pt", "Pt", "Pt", "Pt", "Pt", "Pt", "Pt", "Pt", "Pt", "Pt", "Pt", "Sn", "Sn", "Sn", "Sn", "Sn", "Pt", "Pt", "Pt", "Pt", "Pt", "Pt", "Pt", "Pt", "Pt", "Pt", "Pt", "Pt", "Pt", "Pt", "Pt", "Sn", "Sn", "Sn", "Sn", "Sn", "Pt", "Pt", "Pt", "Pt", "Pt", "Pt", "Pt", "Pt", "Pt", "Pt", "Pt", "Pt", "Pt", "Pt", "Pt", "Sn", "Sn", "Sn", "Sn", "Sn"], "positions_angstrom": [[-21.227, 5.622, 5.5], [-18.195, 5.622, 5.5], [-15.162, 5.622, 5.5], [-12.13, 5.622, 5.5], [-9.098, 5.622, 5.5], [-6.066, 5.622, 5.5], [-3.034, 5.622, 5.5], [-0.001, 5.622, 5.5], [-21.224, 3.113, 5.521], [-18.192, 3.113, 5.521], [-15.16, 3.113, 5.521], [-12.127, 3.113, 5.521], [-9.095, 3.113, 5.521], [-6.063, 3.113, 5.521], [-3.031, 3.113, 5.521], [-24.256, 3.113, 5.521], [-19.71, 4.37, 5.765], [-16.678, 4.37, 5.765], [-13.646, 4.37, 5.765], [-10.614, 4.37, 5.765], [-7.582, 4.37, 5.765], [-4.549, 4.37, 5.765], [-1.517, 4.37, 5.765], [-22.743, 4.37, 5.765], [-21.225, 1.465, 6.404], [-18.192, 1.465, 6.404], [-15.16, 1.465, 6.404], [-12.128, 1.465, 6.404], [-9.096, 1.465, 6.404], [-6.063, 1.465, 6.404], [-3.031, 1.465, 6.404], [-24.257, 1.465, 6.404], [-19.709, 1.456, 7.475], [-16.677, 1.456, 7.475], [-13.644, 1.456, 7.475], [-10.612, 1.456, 7.475], [-7.58, 1.456, 7.475], [-4.548, 1.456, 7.475], [-1.515, 1.456, 7.475], [-22.741, 1.456, 7.475], [-19.709, 4.403, 7.658], [-16.677, 4.403, 7.658], [-13.644, 4.403, 7.658], [-10.612, 4.403, 7.658], [-7.58, 4.403, 7.658], [-4.548, 4.403, 7.658], [-1.515, 4.403, 7.658], [-22.741, 4.403, 7.658], [-21.225, 4.366, 8.669], [-18.193, 4.366, 8.669], [-15.16, 4.366, 8.669], [-12.128, 4.366, 8.669], [-9.096, 4.366, 8.669], [-6.064, 4.366, 8.669], [-3.032, 4.366, 8.669], [-24.257, 4.366, 8.669], [-19.71, 1.556, 9.451], [-16.678, 1.556, 9.451], [-13.645, 1.556, 9.451], [-10.613, 1.556, 9.451], [-7.581, 1.556, 9.451], [-4.548, 1.556, 9.451], [-1.516, 1.556, 9.451], [-22.742, 1.556, 9.451], [-21.226, 2.764, 9.529], [-18.194, 2.764, 9.529], [-15.161, 2.764, 9.529], [-12.129, 2.764, 9.529], [-9.097, 2.764, 9.529], [-6.064, 2.764, 9.529], [-3.032, 2.764, 9.529], [0.0, 2.764, 9.529], [-21.226, 0.158, 9.618], [-18.194, 0.158, 9.618], [-15.161, 0.158, 9.618], [-12.129, 0.158, 9.618], [-9.097, 0.158, 9.618], [-6.064, 0.158, 9.618], [-3.032, 0.158, 9.618], [0.0, 0.158, 9.618], [-19.722, 1.335, 11.465], [-16.652, 1.346, 11.48], [-13.65, 1.345, 11.484], [-10.616, 1.314, 11.464], [-7.572, 1.313, 11.478], [-4.564, 1.324, 11.484], [-1.506, 1.329, 11.471], [-22.742, 1.34, 11.474], [-19.721, 4.544, 11.544], [-16.654, 4.542, 11.565], [-13.655, 4.534, 11.569], [-10.62, 4.524, 11.541], [-7.569, 4.502, 11.578], [-4.562, 4.508, 11.582], [-1.503, 4.529, 11.55], [-22.741, 4.532, 11.554], [-21.233, 5.748, 11.614], [-18.191, 5.738, 11.613], [-15.159, 5.758, 11.622], [-12.138, 5.736, 11.611], [-9.094, 5.715, 11.601], [-6.062, 5.725, 11.608], [-3.032, 5.723, 11.612], [0.005, 5.743, 11.616], [-19.735, 2.934, 12.395], [-16.629, 2.938, 12.439], [-13.672, 2.933, 12.451], [-10.62, 2.912, 12.386], [-7.542, 2.893, 12.45], [-4.575, 2.904, 12.47], [-1.499, 2.923, 12.416], [-22.738, 2.93, 12.43], [-21.231, 2.911, 13.49], [-18.194, 2.916, 13.39], [-15.146, 2.932, 13.57], [-12.128, 2.902, 13.455], [-9.1, 2.845, 13.434], [-6.073, 2.842, 13.58], [-3.022, 2.888, 13.445], [-24.246, 2.906, 13.489], [-21.239, 0.066, 13.588], [-18.193, 0.071, 13.554], [-15.147, 0.087, 13.61], [-12.135, 0.058, 13.577], [-9.112, -0.007, 13.562], [-6.075, 0.021, 13.59], [-3.018, 0.04, 13.556], [0.021, 0.062, 13.591], [-19.704, 0.061, 14.596], [-16.69, 0.088, 14.609], [-13.635, 0.081, 14.626], [-10.62, -0.004, 14.606], [-7.597, -0.072, 14.574], [-4.534, 0.003, 14.582], [-1.509, 0.044, 14.604], [-22.736, 0.066, 14.633], [-21.172, 2.911, 15.428], [-18.208, 3.003, 15.265], [-15.221, 2.96, 15.565], [-12.099, 2.906, 15.353], [-9.145, 2.858, 15.319], [-5.985, 2.896, 15.581], [-2.995, 2.962, 15.349], [-0.031, 2.9, 15.415], [-19.703, 4.232, 15.488], [-16.734, 4.266, 15.514], [-13.541, 4.303, 15.642], [-10.612, 4.158, 15.507], [-7.636, 4.105, 15.533], [-4.514, 4.191, 15.506], [-1.506, 4.225, 15.51], [-22.747, 4.251, 15.627], [-19.658, 1.665, 15.533], [-16.753, 1.683, 15.554], [-13.602, 1.683, 15.626], [-10.62, 1.597, 15.547], [-7.704, 1.466, 15.647], [-4.449, 1.574, 15.577], [-1.53, 1.645, 15.548], [-22.723, 1.654, 15.627], [-5.76, -0.56, 18.369], [-1.138, 5.612, 18.349], [-20.596, 2.972, 18.222], [-15.635, 6.138, 18.285], [-10.916, 3.457, 18.122], [-8.217, 4.046, 17.825], [-3.302, 3.649, 18.231], [-22.748, 1.186, 18.201], [-17.907, 4.296, 18.194], [-13.124, 1.573, 17.999], [-5.956, 2.47, 18.199], [-0.711, 2.762, 18.154], [-20.227, 5.849, 18.305], [-15.396, 3.229, 18.168], [-10.572, 0.554, 18.198], [-8.044, 0.965, 17.84], [-3.557, 6.753, 17.993], [-22.839, 4.354, 17.936], [-18.007, 1.579, 18.174], [-13.216, 4.718, 17.958], [-7.61, 3.878, 20.393], [-2.416, 2.179, 20.516], [-21.941, 5.521, 20.546], [-17.073, 3.094, 20.555], [-12.328, 0.736, 20.474], [-9.908, 2.295, 20.427], [-4.831, 6.626, 20.454], [-0.114, 3.983, 20.532], [-19.525, 1.587, 20.542], [-14.689, 4.843, 20.535], [-7.478, 1.084, 20.537], [-2.624, 5.057, 20.584], [-22.008, 2.66, 20.571], [-17.169, 6.007, 20.558], [-12.239, 3.659, 20.53], [-9.872, 5.243, 20.452], [-4.936, 3.571, 20.492], [-0.036, 1.053, 20.456], [-19.484, 4.389, 20.457], [-14.653, 1.963, 20.444], [-9.054, 1.204, 22.825], [-4.202, 4.68, 22.825], [-23.609, 2.363, 22.825], [-18.757, 5.839, 22.825], [-13.906, 3.522, 22.825], [-6.628, 2.942, 22.825], [-1.777, 6.419, 22.825], [-21.183, 4.101, 22.825], [-16.331, 1.783, 22.825], [-11.48, 5.26, 22.825], [-9.054, 4.101, 22.825], [-4.202, 1.783, 22.825], [-23.609, 5.26, 22.825], [-18.757, 2.942, 22.825], [-13.906, 6.419, 22.825], [-6.628, 5.839, 22.825], [-1.777, 3.522, 22.825], [-21.183, 1.204, 22.825], [-16.331, 4.68, 22.825], [-11.48, 2.363, 22.825], [-5.82, 1.59, 25.14], [-0.968, 5.067, 25.14], [-20.374, 2.749, 25.14], [-15.523, 6.226, 25.14], [-10.671, 3.908, 25.14], [-8.245, 5.646, 25.14], [-3.394, 3.328, 25.14], [-22.8, 1.011, 25.14], [-17.949, 4.487, 25.14], [-13.097, 2.17, 25.14], [-5.82, 4.487, 25.14], [-0.968, 2.17, 25.14], [-20.374, 5.646, 25.14], [-15.523, 3.328, 25.14], [-10.671, 1.011, 25.14], [-8.245, 2.749, 25.14], [-3.394, 6.226, 25.14], [-22.8, 3.908, 25.14], [-17.949, 1.59, 25.14], [-13.097, 5.067, 25.14]]}, "structure_relaxed_by_DFT": {"cell_angstrom": [[0.0, 5.794, 0.0], [-24.258, 0.0, 0.0], [0.0, 0.0, 30.64]], "elements": ["O", "O", "O", "O", "O", "O", "O", "O", "O", "O", "O", "O", "O", "O", "O", "O", "Ga", "Ga", "Ga", "Ga", "Ga", "Ga", "Ga", "Ga", "Ga", "Ga", "Ga", "Ga", "Ga", "Ga", "Ga", "Ga", "O", "O", "O", "O", "O", "O", "O", "O", "O", "O", "O", "O", "O", "O", "O", "O", "Ga", "Ga", "Ga", "Ga", "Ga", "Ga", "Ga", "Ga", "Ga", "Ga", "Ga", "Ga", "Ga", "Ga", "Ga", "Ga", "O", "O", "O", "O", "O", "O", "O", "O", "O", "O", "O", "O", "O", "O", "O", "O", "O", "O", "O", "O", "O", "O", "O", "O", "O", "O", "O", "O", "O", "O", "O", "O", "Ga", "Ga", "Ga", "Ga", "Ga", "Ga", "Ga", "Ga", "Ga", "Ga", "Ga", "Ga", "Ga", "Ga", "Ga", "Ga", "O", "O", "O", "O", "O", "O", "O", "O", "O", "O", "O", "O", "O", "O", "O", "O", "Ga", "Ga", "Ga", "Ga", "Ga", "Ga", "Ga", "Ga", "Ga", "Ga", "Ga", "Ga", "Ga", "Ga", "Ga", "Ga", "O", "O", "O", "O", "O", "O", "O", "O", "O", "O", "O", "O", "O", "O", "O", "O", "Pt", "Pt", "Pt", "Pt", "Pt", "Pt", "Pt", "Pt", "Pt", "Pt", "Pt", "Pt", "Pt", "Pt", "Pt", "Sn", "Sn", "Sn", "Sn", "Sn", "Pt", "Pt", "Pt", "Pt", "Pt", "Pt", "Pt", "Pt", "Pt", "Pt", "Pt", "Pt", "Pt", "Pt", "Pt", "Sn", "Sn", "Sn", "Sn", "Sn", "Pt", "Pt", "Pt", "Pt", "Pt", "Pt", "Pt", "Pt", "Pt", "Pt", "Pt", "Pt", "Pt", "Pt", "Pt", "Sn", "Sn", "Sn", "Sn", "Sn", "Pt", "Pt", "Pt", "Pt", "Pt", "Pt", "Pt", "Pt", "Pt", "Pt", "Pt", "Pt", "Pt", "Pt", "Pt", "Sn", "Sn", "Sn", "Sn", "Sn"], "positions_angstrom": [[-21.227, 5.622, 5.5], [-18.195, 5.622, 5.5], [-15.162, 5.622, 5.5], [-12.13, 5.622, 5.5], [-9.098, 5.622, 5.5], [-6.066, 5.622, 5.5], [-3.034, 5.622, 5.5], [-0.001, 5.622, 5.5], [-21.224, 3.113, 5.521], [-18.192, 3.113, 5.521], [-15.16, 3.113, 5.521], [-12.127, 3.113, 5.521], [-9.095, 3.113, 5.521], [-6.063, 3.113, 5.521], [-3.031, 3.113, 5.521], [-24.256, 3.113, 5.521], [-19.71, 4.37, 5.765], [-16.678, 4.37, 5.765], [-13.646, 4.37, 5.765], [-10.614, 4.37, 5.765], [-7.582, 4.37, 5.765], [-4.549, 4.37, 5.765], [-1.517, 4.37, 5.765], [-22.743, 4.37, 5.765], [-21.225, 1.465, 6.404], [-18.192, 1.465, 6.404], [-15.16, 1.465, 6.404], [-12.128, 1.465, 6.404], [-9.096, 1.465, 6.404], [-6.063, 1.465, 6.404], [-3.031, 1.465, 6.404], [-24.257, 1.465, 6.404], [-19.709, 1.456, 7.475], [-16.677, 1.456, 7.475], [-13.644, 1.456, 7.475], [-10.612, 1.456, 7.475], [-7.58, 1.456, 7.475], [-4.548, 1.456, 7.475], [-1.515, 1.456, 7.475], [-22.741, 1.456, 7.475], [-19.709, 4.403, 7.658], [-16.677, 4.403, 7.658], [-13.644, 4.403, 7.658], [-10.612, 4.403, 7.658], [-7.58, 4.403, 7.658], [-4.548, 4.403, 7.658], [-1.515, 4.403, 7.658], [-22.741, 4.403, 7.658], [-21.225, 4.366, 8.669], [-18.193, 4.366, 8.669], [-15.16, 4.366, 8.669], [-12.128, 4.366, 8.669], [-9.096, 4.366, 8.669], [-6.064, 4.366, 8.669], [-3.032, 4.366, 8.669], [-24.257, 4.366, 8.669], [-19.71, 1.556, 9.451], [-16.678, 1.556, 9.451], [-13.645, 1.556, 9.451], [-10.613, 1.556, 9.451], [-7.581, 1.556, 9.451], [-4.548, 1.556, 9.451], [-1.516, 1.556, 9.451], [-22.742, 1.556, 9.451], [-21.226, 2.764, 9.529], [-18.194, 2.764, 9.529], [-15.161, 2.764, 9.529], [-12.129, 2.764, 9.529], [-9.097, 2.764, 9.529], [-6.064, 2.764, 9.529], [-3.032, 2.764, 9.529], [0.0, 2.764, 9.529], [-21.226, 0.158, 9.618], [-18.194, 0.158, 9.618], [-15.161, 0.158, 9.618], [-12.129, 0.158, 9.618], [-9.097, 0.158, 9.618], [-6.064, 0.158, 9.618], [-3.032, 0.158, 9.618], [0.0, 0.158, 9.618], [-19.728, 1.334, 11.444], [-16.655, 1.341, 11.452], [-13.654, 1.341, 11.45], [-10.614, 1.318, 11.431], [-7.56, 1.321, 11.453], [-4.559, 1.325, 11.454], [-1.507, 1.326, 11.448], [-22.744, 1.34, 11.452], [-19.727, 4.534, 11.512], [-16.657, 4.531, 11.532], [-13.659, 4.531, 11.524], [-10.615, 4.528, 11.492], [-7.553, 4.508, 11.553], [-4.558, 4.507, 11.547], [-1.504, 4.525, 11.524], [-22.743, 4.524, 11.526], [-21.234, 5.742, 11.618], [-18.194, 5.727, 11.608], [-15.162, 5.75, 11.62], [-12.138, 5.731, 11.604], [-9.087, 5.717, 11.597], [-6.052, 5.732, 11.614], [-3.029, 5.719, 11.613], [0.009, 5.736, 11.62], [-19.747, 2.933, 12.395], [-16.631, 2.933, 12.43], [-13.685, 2.934, 12.421], [-10.616, 2.922, 12.35], [-7.52, 2.903, 12.446], [-4.58, 2.908, 12.451], [-1.492, 2.921, 12.404], [-22.736, 2.93, 12.432], [-21.237, 2.918, 13.482], [-18.198, 2.908, 13.356], [-15.146, 2.918, 13.534], [-12.133, 2.919, 13.386], [-9.094, 2.857, 13.372], [-6.052, 2.828, 13.566], [-3.026, 2.872, 13.404], [-24.247, 2.909, 13.466], [-21.249, 0.064, 13.559], [-18.196, 0.065, 13.513], [-15.146, 0.076, 13.574], [-12.136, 0.07, 13.53], [-9.102, 0.022, 13.514], [-6.049, 0.037, 13.571], [-3.024, 0.038, 13.532], [0.021, 0.06, 13.562], [-19.706, 0.065, 14.565], [-16.694, 0.061, 14.574], [-13.631, 0.093, 14.592], [-10.615, 0.037, 14.56], [-7.592, -0.04, 14.541], [-4.522, -0.003, 14.588], [-1.508, 0.038, 14.58], [-22.74, 0.076, 14.622], [-21.163, 2.92, 15.45], [-18.213, 3.0, 15.232], [-15.242, 2.914, 15.566], [-12.091, 2.926, 15.277], [-9.134, 2.921, 15.254], [-6.019, 2.946, 15.62], [-2.987, 2.952, 15.293], [-0.038, 2.897, 15.405], [-19.697, 4.23, 15.414], [-16.722, 4.228, 15.431], [-13.519, 4.318, 15.61], [-10.604, 4.185, 15.394], [-7.614, 4.126, 15.427], [-4.493, 4.166, 15.476], [-1.518, 4.206, 15.442], [-22.774, 4.272, 15.63], [-19.658, 1.667, 15.48], [-16.779, 1.652, 15.51], [-13.59, 1.699, 15.558], [-10.614, 1.654, 15.444], [-7.726, 1.495, 15.61], [-4.407, 1.538, 15.647], [-1.537, 1.646, 15.491], [-22.731, 1.68, 15.572], [-5.94, -0.482, 18.412], [-1.283, 5.717, 18.284], [-20.651, 2.959, 18.164], [-15.707, 6.038, 18.235], [-11.042, 3.223, 18.074], [-8.427, 4.062, 17.902], [-3.444, 3.739, 18.26], [-22.824, 1.205, 18.205], [-17.99, 4.232, 18.174], [-13.197, 1.457, 17.984], [-6.087, 2.579, 18.195], [-0.79, 2.829, 18.138], [-20.273, 5.828, 18.27], [-15.454, 3.117, 18.131], [-10.674, 0.276, 18.117], [-8.202, 1.063, 17.774], [-3.713, 6.833, 17.916], [-22.881, 4.369, 17.921], [-18.053, 1.527, 18.1], [-13.293, 4.605, 17.871], [-7.679, 3.638, 20.442], [-2.423, 2.252, 20.482], [-21.926, 5.588, 20.502], [-17.053, 3.082, 20.517], [-12.385, 0.578, 20.404], [-9.989, 2.023, 20.329], [-4.834, 6.677, 20.423], [-0.115, 4.053, 20.49], [-19.548, 1.614, 20.5], [-14.732, 4.772, 20.491], [-7.52, 0.883, 20.448], [-2.614, 5.124, 20.565], [-22.027, 2.713, 20.543], [-17.231, 5.969, 20.503], [-12.276, 3.53, 20.492], [-9.911, 5.043, 20.393], [-4.98, 3.612, 20.511], [-0.078, 1.068, 20.438], [-19.516, 4.366, 20.448], [-14.683, 1.862, 20.413], [-9.032, 1.248, 22.796], [-4.181, 4.725, 22.796], [-23.587, 2.407, 22.796], [-18.736, 5.883, 22.796], [-13.884, 3.566, 22.796], [-6.606, 2.986, 22.796], [-1.755, 6.463, 22.796], [-21.161, 4.145, 22.796], [-16.31, 1.828, 22.796], [-11.458, 5.304, 22.796], [-9.032, 4.145, 22.796], [-4.181, 1.828, 22.796], [-23.587, 5.304, 22.796], [-18.736, 2.986, 22.796], [-13.884, 6.463, 22.796], [-6.606, 5.884, 22.796], [-1.755, 3.566, 22.796], [-21.161, 1.248, 22.796], [-16.31, 4.725, 22.796], [-11.458, 2.407, 22.796], [-5.798, 1.634, 25.111], [-0.946, 5.111, 25.111], [-20.353, 2.793, 25.111], [-15.501, 6.27, 25.111], [-10.649, 3.952, 25.111], [-8.224, 5.69, 25.111], [-3.372, 3.373, 25.111], [-22.778, 1.055, 25.111], [-17.927, 4.532, 25.111], [-13.075, 2.214, 25.111], [-5.798, 4.531, 25.111], [-0.946, 2.214, 25.111], [-20.353, 5.69, 25.111], [-15.501, 3.373, 25.111], [-10.649, 1.055, 25.111], [-8.224, 2.793, 25.111], [-3.372, 6.27, 25.111], [-22.778, 3.952, 25.111], [-17.927, 1.634, 25.111], [-13.075, 5.111, 25.111]]}, "notes_on_the_results": {"warnings": ["The first layer's atoms have moved sideways against one another by 0.9 Å in rms, so that layer has turned or rearranged under the rest of the film, and the results are for that structure. In PET-MAD this placing takes 0.29 J/m² to part, against a median of 0.25 for all 16."]}, "run_times": ["search of a film's placings with PET-MAD (240 atoms): 361 s on 16 vCPUs (Intel Xeon).", "r²SCAN+rVV10 relaxation of a slab, 5 runs (80 to 240 atoms): 136 to 1,027 s each on 16 vCPUs (AMD EPYC, Intel Xeon).", "r²SCAN+rVV10 levels of a slab (240 atoms): 228 s on 16 vCPUs (Intel Xeon)."]}